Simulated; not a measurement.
{"formula": "TaS5", "space_group": "P2_1/m", "property": "band gap", "method": {"name": "HSE06, without phonons or spin–orbit coupling, but for the values that name the coupling", "program": "dft", "known_error": "In our tests HSE06 closed several narrow gaps, of up to 0.3 eV, and an optical one of 0.75 eV. A zero can also be false where the real crystal has a lower symmetry."}, "notes": ["The calculation keeps the crystal's symmetry, so it could miss a gap that needs orbitals or charges to order, or atoms to pair."], "values": {"band_gap_eV": 0.0, "band_gap_with_spin_orbit_eV": 0.0}, "structure": {"cell": {"a": 3.459, "b": 11.832, "c": 6.506, "beta": 105.35}, "sites": [["Ta", "2e", 0.2309, 0.25, 0.0852], ["S", "2e", 0.5837, 0.25, 0.8077], ["S", "4f", 0.147, 0.0499, 0.9227], ["S", "4f", 0.1451, 0.6628, 0.6651]], "relaxed_in": "r²SCAN+rVV10", "starting_structure": "a calculated one from the Alexandria database"}, "ground_state": {"method": "r²SCAN+rVV10", "program": "dft", "energy_above_hull_meV_per_atom": 101, "band_gap_eV": 0.0, "band_gap_with_spin_orbit_eV": 0.0, "magnetic_order": "none"}, "notes_on_the_results": {"notes": ["When HSE06 is made self-consistent with spin–orbit coupling, there is still no gap."]}, "run_times": {"this_property": ["HSE06 single point with band energies (12 atoms, 56 k-points, bands at 13 k-points): 3.7 min on 16 vCPUs (AMD EPYC).", "HSE06 single point (12 atoms, 56 k-points): 79 s on 16 vCPUs (AMD EPYC).", "r²SCAN+SOC single point with band energies (12 atoms, 112 k-points, with a search for the band edges over many further k-points): 16 s on 16 vCPUs (AMD EPYC).", "HSE06+SOC single point with band energies (12 atoms, 56 k-points, bands at 4 k-points): 25 min on 16 vCPUs (AMD EPYC).", "r²SCAN single point (12 atoms, 36 k-points): 6 s on 4 vCPUs (AMD EPYC).", "r²SCAN single point (12 atoms, 336 k-points): 8 s on 16 vCPUs (AMD EPYC).", "r²SCAN single point with band energies (12 atoms, 198 k-points, bands at 294 k-points): 11 s on 16 vCPUs (AMD EPYC).", "Together these used 8.2 vCPU-hours."]}}